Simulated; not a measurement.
{"formula": "YCuHfS4", "space_group": "Imma", "property": "surface energy and band edges", "of": {"face": "(0 0 1)", "terminations": ["half a plane of Cu, with 2 S at 1.16 Å beneath it as cut", "half a plane of Cu, with Hf2S4 at 1.38 Å beneath it as cut"]}, "method": {"name": "r²SCAN on a slab", "program": "dft"}, "notes": ["The cut leaves half of one plane on each side, and a face that ends in a whole plane can have very different values.", "The cut breaks 3.5 Cu–S (2.31 to 2.40 Å), 3.5 Hf–S (2.54 Å) and 3.5 Y–S (2.73 Å) bonds per nm², for the two new faces together.", "The slab's two sides differ, so its energy and stress are their means, and any pair of numbers is in the order of the terminations.", "The slab is bare and stoichiometric. A learned potential (PET-OMat) chose its cut.", "The values leave out spin–orbit coupling.", "The remaining notes are on the crystal's structure and ground state.", "r²SCAN puts Cu's and Ag's filled d levels too high, so such a compound's gap is typically 0.6 to 1.1 eV too narrow, and can close."], "caution": "Some of these results are doubtful; see the notes after them.", "values": {"mean_surface_energy_J_per_m2": null, "ionisation_energy_eV": null, "electron_affinity_eV": null}, "structure": {"cell": {"a": 7.431, "b": 7.594, "c": 10.681}, "sites": [["Y", "4a", 0, 0, 0], ["Cu", "4e", 0, 0.25, 0.6212], ["Hf", "4c", 0.25, 0.25, 0.25], ["S", "8h", 0, 0.0138, 0.2552], ["S", "8i", 0.244, 0.25, 0.4873]], "relaxed_in": "r²SCAN", "starting_structure": "a calculated one from the Alexandria database", "slab": {"atoms": 84, "thickness_A": 16.0, "surface_cell": {"a": 7.59, "b": 14.86, "gamma": 90.0}}}, "ground_state": {"method": "r²SCAN", "program": "dft", "energy_above_hull_meV_per_atom": 10, "magnetic_order": "none"}, "notes_on_the_results": {"notes": ["Those differ slightly, which adds to the error of any difference between the runs, and can by itself fail a check.", "As cut, the slab seems to have an electric field inside, from a polar cut or from charge that passes between its sides, and it wasn't relaxed. Another termination of this face needn't have one. Such a field tilts a slab's levels, and makes its energy depend on its thickness. So its figures are unreliable, and none is given as a value."], "on_the_method": {"known_error": "None applies, since it gives no value."}}, "run_times": {"this_property": ["The learned potential PET-OMat, first guess at the structure, which DFT may not use (14 atoms): 6 s on 4 vCPUs (AMD EPYC).", "The learned potential PET-OMat, screening and relaxations of candidate slabs, 3 runs (at most 128 atoms): from 72 s (1 face) to 5.8 min (12 faces) on 16 vCPUs, summing to 8.6 min.", "r²SCAN single point, 18 runs: from 16 s (56 atoms, 6 k-points, cell with vacuum) to 6.6 min (84 atoms, 32 k-points, cell with vacuum) on 16 vCPUs, summing to 29 min.", "r²SCAN single point, 4 runs: from 29 s (14 atoms, 112 k-points) to 73 s (28 atoms, 16 k-points, cell with vacuum) on 4 vCPUs (Intel Xeon), summing to 3.4 min.", "r²SCAN relaxation in a fixed cell, 6 runs (cell with vacuum): from 18 s (28 atoms, 9 k-points, 6 steps) to 4.1 min (84 atoms, 6 k-points, 8 steps) on 16 vCPUs, summing to 10 min.", "r²SCAN single point with band energies, 3 runs (cell with vacuum): from 58 s (42 atoms, 16 k-points, bands at 16 k-points) to 1.8 min (84 atoms, 8 k-points, bands at 17 k-points) on 16 vCPUs, summing to 4.5 min.", "r²SCAN single point with band energies, 2 runs (14 atoms, bands at 1 k-point): 13 s (48 k-points) and 16 s (4×4×4 k-mesh) on 4 vCPUs (Intel Xeon).", "HSE06 single point, 4 runs: from 16 s (14 atoms, 48 k-points) to 10 min (56 atoms, 6 k-points, cell with vacuum) on 16 vCPUs, summing to 15 min.", "HSE06 single point (14 atoms, 48 k-points): 72 s on 16 vCPUs (AMD EPYC).", "HSE06 single point with band energies (14 atoms, 48 k-points, bands at 4 k-points): 43 s on 16 vCPUs (AMD EPYC).", "Together these used 19 vCPU-hours.", "These runs were for 5 cuts of its faces together."]}}